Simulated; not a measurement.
{"formula": "Ba2CoF6", "space_group": "Cmce", "property": "band gap and magnetic moments under pressure", "method": {"name": "r²SCAN+U (U = 2.3 eV on Co), from cells of slightly less and more volume with the shape and atoms relaxed, at 0 K", "program": "dft", "known_error": "In our tests of r²SCAN on nine mostly stiff crystals without moments, the gap's dE/d ln V was on average 1.0 eV from the measured one and its dE/dP 7 meV per GPa, though a soft crystal's error per GPa can be many times that, and those tests say nothing of a magnet's slopes."}, "notes": ["The remaining notes are on the crystal's structure and ground state.", "In our tests on five chlorides and bromides, the gap in r²SCAN with a U was up to 1.5 eV too narrow. We have tested no fluoride, whose gap may be several eV too narrow.", "r²SCAN+U can choose the wrong magnetic order, or give one to a crystal that really has none."], "caution": "Some of these results are doubtful; see the notes after them.", "values": {"gap_slope_with_pressure_meV_per_GPa": -16.0, "gap_slope_with_log_volume_eV": 1.08, "least_direct_gap_slope_with_log_volume_eV": 0.99, "log_moment_slope_with_log_volume": -0.01, "hydrostatic_bulk_modulus_GPa": 67.3}, "structure": {"cell": {"a": 7.881, "b": 10.334, "c": 7.412}, "sites": [["Ba", "8f", 0, 0.1756, 0.3911], ["Co", "4a", 0, 0, 0], ["F", "8f", 0, 0.0779, 0.7359], ["F", "16g", 0.1676, 0.1385, 0.0756]], "relaxed_in": "r²SCAN+U (U = 2.3 eV on Co)", "starting_structure": "a calculated one from the Alexandria database"}, "ground_state": {"method": "r²SCAN+U", "program": "dft", "energy_above_hull_meV_per_atom": 30, "band_gap_eV": 4.06, "magnetic_order": "ferromagnetic", "kind_of_order_is_decided_in_this_method": false}, "notes_on_the_results": {"notes": ["With 2% less and more volume (steps of 0.02 in ln V), and the shape and atoms relaxed, in the same magnetic order, the pressure changes by +1.42 and −1.28 GPa, which is a bulk modulus of 67.3 GPa. Each 1% of volume changes a by 0.34%, b by 0.33% and c by 0.33%.", "The r²SCAN+U gap changes by −22 meV when squeezed and by +21 meV when stretched, so dE/d ln V is 1.08 eV and dE/dP is −16.0 meV per GPa.", "The least direct gap changes by −20 meV when squeezed and by +20 meV when stretched, so its dE/d ln V is 0.99 eV and its dE/dP is −14.7 meV per GPa.", "The integral of the spin density's size, which is 0.34 μB per atom, changes by +0.02% when squeezed and by −0.01% when stretched, so d ln m/d ln V is −0.01. The net moment doesn't change.", "A slope of under 1 eV in the volume is within the method's error, so even its sign is unsure.", "The remaining notes are on the crystal's structure and ground state.", "Another structure of this formula, one built by analogy with a form of Ba₂CuF₆, in space group Cmce too but with its atoms arranged differently, lies 28 meV per atom below the crystal.", "Another structure of this formula, one from the Materials Project in space group I4/mmm, lies 23 meV per atom below the crystal.", "The magnetic order is undecided, since the lowest states are too close to rank with confidence."]}, "run_times": {"this_property": ["r²SCAN+U relaxation in a fixed cell, 7 runs (18 atoms, 128 k-points, spin-polarised): from 22 s (1 step) to 1.7 min (4 steps) on 16 vCPUs (AMD EPYC), summing to 7.2 min.", "r²SCAN+U single point with band energies, 3 runs (18 atoms, 128 k-points, bands at 43 k-points, spin-polarised): 21 to 28 s each on 16 vCPUs (AMD EPYC), summing to 72 s.", "Together these used 2.2 vCPU-hours."]}}